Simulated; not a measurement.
{"formula": "CaNiAs2", "space_group": "I-4m2", "property": "plasma frequency and Fermi velocity", "method": {"name": "r²SCAN", "program": "The DFT code and BoltzTraP2 26.3.1", "known_error": "In our tests on 28 metals, its plasma frequencies missed the measured ones by 13% in the median and were mostly too high, most of all in the magnets Fe and FeSn, at 1.7 and 2.6 times the measured."}, "notes": ["BoltzTraP2 interpolated the bands from 264 irreducible k-points. The sums over the Fermi surface are at 300 K, without spin–orbit coupling. The plasma frequency is Drude's, unscreened. All electrons are taken to have one mean free path λ, which isn't calculated. Correlations that make electrons heavier are left out."], "structure": {"cell": {"a": 4.006, "c": 9.632}, "sites": [["Ca", "2a", 0, 0, 0], ["Ni", "2c", 0, 0.5, 0.25], ["As", "4e", 0, 0, 0.3686]], "relaxed_in": "r²SCAN", "starting_structure": "a calculated one from the Alexandria database"}, "values": {"plasma_frequency_eV": 4.97, "rms_fermi_velocity_1e5_m_per_s": 6.06, "resistivity_times_mean_free_path_1e-16_ohm_m2": 12.4, "lowest_plasma_frequency_eV": 4.54, "highest_plasma_frequency_eV": 5.74, "resistivity_times_mean_free_path_along_best_axis_1e-16_ohm_m2": 10.2, "resistivity_times_mean_free_path_along_worst_axis_1e-16_ohm_m2": 14.0}, "ground_state": {"method": "r²SCAN", "program": "dft", "energy_above_hull_meV_per_atom": 56, "magnetic_order": "none"}, "notes_on_the_results": {"notes": ["The plasma frequency is 4.54 eV in the ab plane and 5.74 along c, with a root mean square of 4.97. On their own k-mesh, these sums have 0.50 states per eV and atom at the Fermi level.", "The resistivity times λ is 14.0 × 10⁻¹⁶ Ω m² in the ab plane and 10.2 along c, with a harmonic mean of 12.4.", "The remaining notes are on the crystal's structure and ground state.", "Another structure of this formula, one from Alexandria in space group Cmcm, lies 17 meV per atom below the crystal."]}, "run_times": {"this_property": ["r²SCAN single point with band energies, 3 runs (4 atoms, 576 k-points): from 14 s (bands at 100 k-points) to 28 s (bands at 320 k-points) on 4 vCPUs (Intel Xeon), summing to 65 s.", "BoltzTraP2, band interpolation and Boltzmann transport, 2 runs (4 atoms, 3 bands): 5 s (100 irreducible k-points) and 5 s (264 irreducible k-points) on 4 vCPUs (AMD EPYC).", "Together these used 5.0 vCPU-minutes."]}}